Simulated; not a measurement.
{"material": "amorphous Zn₀.₉Al₀.₁O₀.₇₆N₀.₁₉ on Si", "family": "amorphous insulators on silicon, germanium and other cubic channels", "design": {"channel": "Si", "host": "Zn", "guest": "Al", "share": 0.1, "nitrogen": 0.2}, "what": "one cell of amorphous Zn₀.₉Al₀.₁O₀.₇₆N₀.₁₉", "formula": "Al7Zn63N13O54", "method": "Quenched from the melt with the learned potential PET-MAD, which also gave the vibrations, and relaxed with its cell in r²SCAN (our DFT code). The gap with vibrations is from one snapshot, so its difference from the gap at rest is noisy. A gap is at Γ. It passes over one filled level for every 20 anions, and up to as many empty ones that are spread over fewer than ten atoms. The optical permittivity is from r²SCAN in VASP.", "check_against_measurements": {"summary": "This method failed its check, against internal photoemission from one group on 12 channels and photoemission from seven groups on silicon. Between channels, a change in the insulator's conduction edge over the channel's valence edge was 0.68 eV off (root mean square), where 0.5 was allowed and predicting no change gives 0.70. A change of insulator was 0.69 eV off for electrons, against 0.64, and 0.87 for holes, against 0.92. Without silica, both were about twice as far off as predicting no change. Against internal photoemission, the conduction edges of insulators other than silica lay 0.5 eV too low on silicon, on average, and 0.5 eV too high on germanium. Barriers for holes were 0.7 eV too high on average, and Al₂O₃'s and HfO₂'s on silicon 0.9 to 2.3 eV too high. Nine of the alloy channels weren't compared, SiGe among them. The channel's gap, which the barrier for electrons subtracts, is unchecked, as are the density, the permittivity and the bonds.", "properties": {}}, "caveats": ["By our own rule, a cell is partly crystallised if its cations' strongest Bragg peak is over half a perfect crystal's. Glassy ones have 0.15 to 0.4 of it, and some lie between.", "The hybrid's gaps of these glasses can miss those of real films by about 2 eV either way. Silica's is 9.9 eV against a measured 8.9 (Afanas'ev and Stesmans, 2000)."], "quench_ps": 15.9, "partly_crystallised": false, "density_g_cm3": 4.947, "optical_permittivity_zz": 4.518, "gap_ev": {"r2scan": 1.219, "hse06": 2.269, "dielectric_dependent_pbe0": 2.743, "dielectric_dependent_pbe0_with_vibrations": 2.548}, "cations": {"Al": {"anions_around": 4.0, "median_bond_angstrom": 1.768}, "Zn": {"anions_around": 3.619, "median_bond_angstrom": 1.981}}, "largest_force_left_ev_angstrom": 0.043, "structure_from_learned_potential": {"lattice_angstrom": [[12.217, 0.0, 0.0], [0.0, 12.217, 0.0], [0.0, 0.0, 12.217]], "sites_fractional": [["O", 0.8004, 0.8468, 0.3622], ["Zn", 0.4426, 0.0233, 0.8737], ["O", 0.4335, 0.4283, 0.6024], ["O", 0.6086, 0.7257, 0.9918], ["Zn", 0.1485, 0.8055, 0.2314], ["Zn", 0.2452, 0.593, 0.8099], ["Zn", 0.9429, 0.9179, 0.3226], ["Zn", 0.2775, 0.5885, 0.3019], ["Zn", 0.3441, 0.796, 0.8791], ["O", 0.2484, 0.4964, 0.4349], ["N", 0.3131, 0.9423, 0.9245], ["O", 0.0457, 0.6008, 0.3594], ["O", 0.5775, 0.0065, 0.3815], ["Zn", 0.012, 0.8251, 0.0528], ["O", 0.7502, 0.145, 0.3854], ["O", 0.1343, 0.0674, 0.3112], ["N", 0.7393, 0.3071, 0.1361], ["O", 0.0973, 0.0873, 0.974], ["Al", 0.5557, 0.3561, 0.5979], ["O", 0.0262, 0.4458, 0.0954], ["O", 0.5046, 0.8141, 0.3574], ["Al", 0.4682, 0.9332, 0.4421], ["Zn", 0.9425, 0.4292, 0.8148], ["O", 0.3749, 0.6416, 0.9199], ["Zn", 0.3364, 0.2971, 0.8463], ["O", 0.8594, 0.6636, 0.96], ["O", 0.0738, 0.8387, 0.3708], ["O", 0.3325, 0.2054, 0.7177], ["O", 0.3254, 0.2797, 0.331], ["Zn", 0.0833, 0.354, 0.6543], ["O", 0.2838, 0.7416, 0.2721], ["Zn", 0.5399, 0.8166, 0.0933], ["Zn", 0.3816, 0.5099, 0.0193], ["Zn", 0.3048, 0.353, 0.6411], ["O", 0.1886, 0.2684, 0.563], ["Zn", 0.4612, 0.2377, 0.3884], ["Zn", 0.5456, 0.6793, 0.4239], ["O", 0.6524, 0.4556, 0.5549], ["Zn", 0.945, 0.5958, 0.6194], ["Zn", 0.1196, 0.4232, 0.9548], ["Zn", 0.4728, 0.1498, 0.653], ["Zn", 0.1526, 0.9395, 0.9074], ["Zn", 0.6508, 0.8833, 0.3044], ["Zn", 0.8957, 0.5231, 0.0443], ["Zn", 0.3926, 0.5343, 0.4989], ["Zn", 0.2186, 0.1826, 0.0327], ["O", 0.0542, 0.3165, 0.3564], ["O", 0.8354, 0.4457, 0.3847], ["Al", 0.7096, 0.4935, 0.4289], ["Zn", 0.8768, 0.1932, 0.7529], ["N", 0.1249, 0.574, 0.914], ["N", 0.9977, 0.2908, 0.771], ["O", 0.4377, 0.5848, 0.3529], ["O", 0.029, 0.4741, 0.5653], ["N", 0.1714, 0.9824, 0.5849], ["Zn", 0.7858, 0.9271, 0.1014], ["O", 0.6883, 0.8083, 0.1721], ["Zn", 0.8003, 0.9925, 0.6719], ["O", 0.1699, 0.9191, 0.1194], ["Zn", 0.2502, 0.1551, 0.2576], ["O", 0.4223, 0.4046, 0.9078], ["Al", 0.6432, 0.1045, 0.2989], ["O", 0.1971, 0.2925, 0.9195], ["Zn", 0.6859, 0.1902, 0.5196], ["Zn", 0.9669, 0.6107, 0.2274], ["Zn", 0.0083, 0.1585, 0.3612], ["Zn", 0.5858, 0.9358, 0.6676], ["N", 0.7637, 0.9357, 0.9393], ["O", 0.9682, 0.171, 0.1966], ["Zn", 0.4305, 0.7717, 0.66], ["O", 0.2897, 0.7455, 0.7333], ["N", 0.8156, 0.5873, 0.1822], ["Zn", 0.7747, 0.5813, 0.8485], ["Zn", 0.5259, 0.6572, 0.8709], ["Zn", 0.2266, 0.1226, 0.6261], ["O", 0.7634, 0.1546, 0.6487], ["O", 0.6325, 0.4373, 0.321], ["Zn", 0.1748, 0.5555, 0.5683], ["Zn", 0.4808, 0.066, 0.1359], ["N", 0.5445, 0.058, 0.7587], ["Zn", 0.7733, 0.6979, 0.2893], ["O", 0.5324, 0.182, 0.2477], ["Zn", 0.8154, 0.178, 0.1828], ["O", 0.5797, 0.314, 0.7329], ["Zn", 0.2013, 0.3404, 0.4179], ["Zn", 0.9865, 0.4527, 0.4129], ["Zn", 0.6492, 0.178, 0.7694], ["Zn", 0.3101, 0.3701, 0.1882], ["Zn", 0.0415, 0.3202, 0.191], ["N", 0.6287, 0.5628, 0.8004], ["O", 0.487, 0.6538, 0.5706], ["O", 0.4531, 0.9074, 0.5782], ["O", 0.7011, 0.6439, 0.4279], ["Zn", 0.5028, 0.4864, 0.2607], ["O", 0.0639, 0.7031, 0.1415], ["O", 0.5298, 0.8089, 0.7901], ["O", 0.9377, 0.9242, 0.1603], ["O", 0.3182, 0.0951, 0.1187], ["O", 0.276, 0.5254, 0.1472], ["O", 0.7659, 0.1916, 0.8818], ["Al", 0.0479, 0.7167, 0.4471], ["Zn", 0.5535, 0.4308, 0.8321], ["O", 0.1487, 0.7092, 0.5496], ["Zn", 0.0661, 0.1984, 0.8732], ["Zn", 0.6515, 0.8455, 0.8815], ["Zn", 0.1867, 0.9662, 0.423], ["Zn", 0.7737, 0.4338, 0.2292], ["Zn", 0.9042, 0.925, 0.8694], ["O", 0.829, 0.4385, 0.9255], ["Zn", 0.1537, 0.5945, 0.0694], ["O", 0.7153, 0.0468, 0.1882], ["Zn", 0.0165, 0.0103, 0.5947], ["N", 0.4287, 0.9031, 0.1488], ["O", 0.3421, 0.9481, 0.3719], ["N", 0.0312, 0.8403, 0.8966], ["Zn", 0.0075, 0.6796, 0.8762], ["O", 0.5337, 0.0951, 0.9931], ["O", 0.2182, 0.4747, 0.6994], ["O", 0.9178, 0.5778, 0.7661], ["N", 0.5337, 0.227, 0.5229], ["O", 0.462, 0.4038, 0.1376], ["Zn", 0.7442, 0.6851, 0.0677], ["Al", 0.3046, 0.9545, 0.0758], ["Al", 0.3822, 0.8419, 0.2772], ["O", 0.9358, 0.0291, 0.734], ["Zn", 0.7841, 0.0012, 0.4609], ["Zn", 0.7719, 0.3076, 0.9851], ["O", 0.9437, 0.0337, 0.45], ["Zn", 0.0562, 0.0424, 0.1435], ["Zn", 0.7816, 0.7763, 0.5155], ["N", 0.7179, 0.9056, 0.5788], ["O", 0.9236, 0.7131, 0.5234], ["O", 0.1904, 0.2754, 0.1575], ["Zn", 0.2025, 0.8339, 0.6343], ["Zn", 0.6782, 0.0682, 0.948], ["Zn", 0.5951, 0.5763, 0.6517], ["Zn", 0.5841, 0.3037, 0.1497]]}, "structure_after_r2scan": {"lattice_angstrom": [[12.18, -0.299, 0.146], [-0.299, 12.013, 0.025], [0.146, 0.025, 12.291]], "sites_fractional": [["O", 0.7947, 0.8514, 0.3621], ["Zn", 0.4275, 0.0096, 0.8482], ["O", 0.4366, 0.4268, 0.5938], ["O", 0.5999, 0.7174, 0.9943], ["Zn", 0.1424, 0.802, 0.2214], ["Zn", 0.2397, 0.5859, 0.8073], ["Zn", 0.9427, 0.9167, 0.3212], ["Zn", 0.2817, 0.587, 0.2947], ["Zn", 0.3428, 0.7897, 0.8793], ["O", 0.2489, 0.4972, 0.4307], ["N", 0.3115, 0.9375, 0.9261], ["O", 0.0454, 0.5989, 0.3588], ["O", 0.5846, 0.0092, 0.3936], ["Zn", 0.9759, 0.7975, 0.0451], ["O", 0.7587, 0.154, 0.3836], ["O", 0.14, 0.0724, 0.3226], ["N", 0.7399, 0.3032, 0.1371], ["O", 0.0956, 0.0868, 0.9743], ["Al", 0.5575, 0.3572, 0.5981], ["O", 0.0249, 0.4374, 0.0954], ["O", 0.4987, 0.8165, 0.357], ["Al", 0.4672, 0.9341, 0.4453], ["Zn", 0.9743, 0.4539, 0.8338], ["O", 0.3692, 0.6344, 0.9129], ["Zn", 0.3516, 0.2909, 0.8415], ["O", 0.8624, 0.6759, 0.9741], ["O", 0.0717, 0.839, 0.3643], ["O", 0.3336, 0.2014, 0.7137], ["O", 0.3312, 0.2845, 0.3308], ["Zn", 0.0838, 0.3557, 0.658], ["O", 0.2771, 0.7426, 0.2694], ["Zn", 0.5346, 0.809, 0.0964], ["Zn", 0.384, 0.505, 0.0167], ["Zn", 0.3049, 0.3514, 0.6403], ["O", 0.185, 0.2673, 0.5641], ["Zn", 0.469, 0.2479, 0.3877], ["Zn", 0.5453, 0.6807, 0.4167], ["O", 0.6628, 0.4588, 0.5651], ["Zn", 0.9442, 0.5971, 0.617], ["Zn", 0.1261, 0.4076, 0.965], ["Zn", 0.4757, 0.1468, 0.6488], ["Zn", 0.151, 0.9362, 0.9161], ["Zn", 0.6508, 0.8924, 0.2994], ["Zn", 0.8964, 0.5266, 0.0528], ["Zn", 0.3964, 0.5279, 0.4874], ["Zn", 0.2243, 0.1802, 0.0308], ["O", 0.0544, 0.3152, 0.3569], ["O", 0.8349, 0.4477, 0.3857], ["Al", 0.711, 0.4945, 0.4342], ["Zn", 0.8768, 0.2106, 0.7528], ["N", 0.1125, 0.5599, 0.9093], ["N", 0.0027, 0.3023, 0.7844], ["O", 0.4429, 0.5799, 0.3394], ["O", 0.0244, 0.472, 0.5679], ["N", 0.1662, 0.9778, 0.5861], ["Zn", 0.7805, 0.9259, 0.1022], ["O", 0.6797, 0.799, 0.1754], ["Zn", 0.7979, 0.002, 0.6731], ["O", 0.1707, 0.9238, 0.1189], ["Zn", 0.2564, 0.1538, 0.2538], ["O", 0.433, 0.4032, 0.9072], ["Al", 0.6443, 0.1128, 0.3058], ["O", 0.2095, 0.2881, 0.9158], ["Zn", 0.6955, 0.2003, 0.519], ["Zn", 0.9552, 0.608, 0.2391], ["Zn", 0.0097, 0.1536, 0.3628], ["Zn", 0.5852, 0.9336, 0.6689], ["N", 0.7577, 0.9423, 0.943], ["O", 0.9696, 0.1592, 0.1987], ["Zn", 0.4241, 0.7651, 0.657], ["O", 0.2826, 0.7434, 0.7341], ["N", 0.8066, 0.5834, 0.1858], ["Zn", 0.7834, 0.5889, 0.8506], ["Zn", 0.5229, 0.6529, 0.8661], ["Zn", 0.2227, 0.1212, 0.6249], ["O", 0.7642, 0.1647, 0.6512], ["O", 0.6267, 0.4253, 0.3394], ["Zn", 0.1744, 0.5562, 0.5617], ["Zn", 0.4888, 0.0652, 0.1381], ["N", 0.5432, 0.0585, 0.7595], ["Zn", 0.7674, 0.7024, 0.2868], ["O", 0.5339, 0.1815, 0.2537], ["Zn", 0.8192, 0.1802, 0.185], ["O", 0.5716, 0.3136, 0.7334], ["Zn", 0.2026, 0.335, 0.4166], ["Zn", 0.9856, 0.4465, 0.4171], ["Zn", 0.6481, 0.1844, 0.7757], ["Zn", 0.3176, 0.3694, 0.1867], ["Zn", 0.0458, 0.315, 0.1942], ["N", 0.6383, 0.5758, 0.7956], ["O", 0.489, 0.6541, 0.5668], ["O", 0.449, 0.9081, 0.5815], ["O", 0.6981, 0.6446, 0.4277], ["Zn", 0.5143, 0.4733, 0.2563], ["O", 0.0552, 0.6943, 0.1369], ["O", 0.5197, 0.8103, 0.7952], ["O", 0.9304, 0.9119, 0.1572], ["O", 0.3267, 0.0998, 0.1145], ["O", 0.2752, 0.5238, 0.1398], ["O", 0.7666, 0.2015, 0.8794], ["Al", 0.0464, 0.7172, 0.4443], ["Zn", 0.5667, 0.4356, 0.8304], ["O", 0.144, 0.71, 0.5467], ["Zn", 0.0662, 0.1973, 0.8729], ["Zn", 0.6445, 0.8478, 0.8849], ["Zn", 0.186, 0.9646, 0.4253], ["Zn", 0.7658, 0.4243, 0.2368], ["Zn", 0.9019, 0.9327, 0.8681], ["O", 0.8371, 0.4506, 0.926], ["Zn", 0.1435, 0.5833, 0.07], ["O", 0.7096, 0.0391, 0.199], ["Zn", 0.0128, 0.0081, 0.5953], ["N", 0.4296, 0.9053, 0.1468], ["O", 0.344, 0.9511, 0.3742], ["N", 0.0241, 0.8439, 0.8957], ["Zn", 0.0184, 0.6865, 0.8661], ["O", 0.5594, 0.1471, 0.0195], ["O", 0.2205, 0.4759, 0.6907], ["O", 0.9248, 0.5933, 0.766], ["N", 0.54, 0.2267, 0.5214], ["O", 0.4697, 0.4013, 0.1294], ["Zn", 0.7323, 0.6757, 0.0708], ["Al", 0.3072, 0.9568, 0.0756], ["Al", 0.3792, 0.8455, 0.2783], ["O", 0.9348, 0.0375, 0.7352], ["Zn", 0.7789, 0.0038, 0.4601], ["Zn", 0.7806, 0.3146, 0.9874], ["O", 0.9413, 0.0303, 0.4534], ["Zn", 0.048, 0.0336, 0.1299], ["Zn", 0.78, 0.7778, 0.5154], ["N", 0.7177, 0.9054, 0.5831], ["O", 0.9192, 0.7125, 0.5186], ["O", 0.1938, 0.2736, 0.155], ["Zn", 0.1979, 0.8328, 0.6391], ["Zn", 0.6813, 0.0781, 0.9594], ["Zn", 0.5998, 0.5854, 0.648], ["Zn", 0.5793, 0.2799, 0.1163]]}, "run_times": ["r²SCAN and HSE06 on the channel's crystal in our DFT code (8 atoms): 26 s on 16 vCPUs (Intel Xeon).", "melt, quench and vibrations of the glass with PET-MAD, 6 runs (137 atoms): 1,464 to 2,942 s each on 4 vCPUs (AMD EPYC, Intel Xeon).", "r²SCAN relaxation of the glass in our DFT code, 6 runs (137 atoms): 277 to 1,744 s each on 16 vCPUs (Intel Xeon).", "levels of the glass in our DFT code, once with HSE06 and twice with dielectric-dependent PBE0, 6 runs (137 atoms): 796 to 1,626 s each on 16 vCPUs (Intel Xeon).", "melt and quench of the insulator on the channel with PET-MAD, 10 runs (259 atoms): 1,018 to 1,546 s each on 16 vCPUs (AMD EPYC, Intel Xeon).", "r²SCAN relaxation of the stack in our DFT code, 10 runs (259 atoms): 207 to 738 s each on 16 vCPUs (AMD EPYC, Intel Xeon)."]}